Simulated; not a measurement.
{"formula": "Rb2SrMnBr6", "space_group": "Fm-3m", "property": "a calculation that gave no result", "of": {"calculation": "a fit to the energies of spin orders", "settings": {"transition": "Néel"}}, "method": {"name": "a fit to the energies of spin orders, for the crystal as relaxed in r²SCAN+U+rVV10 (U = 1.7 eV on Mn)", "program": "The DFT code for the ground state"}, "notes": ["The remaining notes are on the crystal's structure and ground state.", "In our tests on five chlorides and bromides, the gap in r²SCAN with a U was up to 1.5 eV too narrow.", "r²SCAN+U+rVV10 can choose the wrong magnetic order, or give one to a crystal that really has none."], "structure": {"cell": {"a": 11.193}, "sites": [["Rb", "8c", 0.25, 0.25, 0.25], ["Sr", "4a", 0, 0, 0], ["Mn", "4b", 0.5, 0.5, 0.5], ["Br", "24e", 0.2627, 0, 0]], "relaxed_in": "r²SCAN+U+rVV10 (U = 1.7 eV on Mn)", "starting_structure": "a calculated one from the Alexandria database"}, "ground_state": {"method": "r²SCAN+U+rVV10", "program": "dft", "energy_above_hull_meV_per_atom": 59, "magnetic_order": "antiferromagnetic"}, "notes_on_the_results": {"notes": ["The script that sets up and analyses its runs stopped with an error, which tells nothing about the crystal or the program.", "The remaining notes are on the crystal's structure and ground state.", "The spins lie 7.9 Å or more apart and hardly couple, so they would be paramagnetic at all but the lowest temperatures."]}, "run_times": {"this_calculation": ["r²SCAN+U+rVV10 single point, 4 runs (20 atoms, spin-polarised): from 23 s (16 k-points) to 36 s (18 k-points) on 4 vCPUs (Intel Xeon), summing to 1.9 min.", "r²SCAN+U+rVV10 single point, 4 runs (40 atoms, 9 k-points, spin-polarised): 10 to 30 s each on 16 vCPUs (Intel Xeon), summing to 89 s.", "UppASD, classical Heisenberg Monte Carlo temperature scan with the model's ground state, unfinished (2 spins and 12 couplings per cell, supercells of some thousands of spins): 47 s on 16 vCPUs (AMD EPYC).", "Together these used 44 vCPU-minutes."]}}